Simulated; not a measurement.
{"series": "the reactions of one bond (at Si128–Si129, one of the stack's own Si–Si bonds) in a stack of nitrided SiO₂ on Si(001), by the reagent", "what_changes": "the reagent", "about": "These values are gathered from the members' own records, and the series may have further members that aren't given here. A pair of members is compared in the methods that have both. The methods disagree on it if two put it in opposite orders, each by more than any stated margin, and it's otherwise too close to tell if one is within that margin. Signs are counted likewise. A percentage is null where the mean size is within the margin. Agreement between methods doesn't show that they're right.", "quantities": [{"quantity": "the barrier from the start, in eV", "methods_and_checks": ["Plane-wave PAW DFT, with waves that fade out about a cutoff of 510 eV and end at 561, the one k-point (¼, ¼, ¼) and 0.01 eV of Gaussian smearing. A learned potential proposed each route, and r²SCAN and HSE06 each relaxed its ends and its elastic band, unless a member's note says otherwise. The other hybrids are single points on HSE06's path, and the other functionals on r²SCAN's. Each member has its own lowest route, so the partner atoms can differ, as well as what the series changes. A route has a start and an end. Each is this route's own local minimum, with the reactants or the products side by side, and their lowest form can lie well under it. Against 10 measured activation energies of H₂'s reaction with dangling bonds and of the H's loss, with zero-point terms, HSE06 was 0.35 eV off on average (16% of their size). That missed our marks, but beat predicting no change between like cases. The others' mean misses were: HISS 0.36 eV (17%), r²SCAN 0.39 eV (18%). At the Si and Ge of a channel, its barriers counted from H₂ in the gas were on average 0.33 eV too low (21%), and its energies to free an H atom 0.48 eV too high (18%). Some of the measured barriers count from H₂ dissolved in the oxide, which could move that first error by 0.1 eV (6%) either way. Those are all in Si, SiGe, SiC or SiO₂, and no other material's, passivant's or step's energy was checked."], "members": [{"member": "H that leaves", "note": "The step is Si–H–Si → Si–Si + H on a nearby anion, in a cell of charge +1.", "HSE06": 2.06, "HISS": 2.29, "r²SCAN": 2.08}, {"member": "HCl", "note": "The step is Si–Si + HCl → Si–Cl + H–Si. In HSE06 the path passes a well of at least 0.62 eV, so it is more than one step, and only one of its tops was climbed. In r²SCAN the path passes a well of at least 0.54 eV, so it is more than one step, and only one of its tops was climbed."}, {"member": "HF", "note": "The step is Si–Si + HF → Si–F + H–Si.", "HSE06": 1.68, "HISS": 1.8, "r²SCAN": 1.5, "r²SCAN+rVV10": 1.5}, {"member": "H₂", "note": "The step is Si–Si + H₂ → Si–H + H–Si.", "HSE06": 2.22, "HISS": 2.38, "r²SCAN": 2.16, "r²SCAN+rVV10": 2.16, "RPBE": 2.14}, {"member": "H₂O", "note": "The step is Si–Si + H₂O → Si–OH + H–Si.", "HSE06": 2.15, "HISS": 2.33, "r²SCAN": 2.03, "r²SCAN+rVV10": 2.02, "RPBE": 1.98}, {"member": "H₂S", "note": "The step is Si–Si + H₂S → Si–SH + H–Si.", "HSE06": 2.09, "HISS": 2.16, "r²SCAN": 1.86, "r²SCAN+rVV10": 1.79, "RPBE": 2.25}, {"member": "NH₃", "note": "The step is Si–Si + NH₃ → Si–NH₂ + H–Si.", "HSE06": 2.14, "HISS": 2.34, "r²SCAN": 2.09, "r²SCAN+rVV10": 2.08, "RPBE": 1.99}]}, {"quantity": "the reverse barrier, in eV", "methods_and_checks": ["Plane-wave PAW DFT, with waves that fade out about a cutoff of 510 eV and end at 561, the one k-point (¼, ¼, ¼) and 0.01 eV of Gaussian smearing. A learned potential proposed each route, and r²SCAN and HSE06 each relaxed its ends and its elastic band, unless a member's note says otherwise. The other hybrids are single points on HSE06's path, and the other functionals on r²SCAN's. Each member has its own lowest route, so the partner atoms can differ, as well as what the series changes. A route has a start and an end. Each is this route's own local minimum, with the reactants or the products side by side, and their lowest form can lie well under it. Against 10 measured activation energies of H₂'s reaction with dangling bonds and of the H's loss, with zero-point terms, HSE06 was 0.35 eV off on average (16% of their size). That missed our marks, but beat predicting no change between like cases. The others' mean misses were: HISS 0.36 eV (17%), r²SCAN 0.39 eV (18%). At the Si and Ge of a channel, its barriers counted from H₂ in the gas were on average 0.33 eV too low (21%), and its energies to free an H atom 0.48 eV too high (18%). Some of the measured barriers count from H₂ dissolved in the oxide, which could move that first error by 0.1 eV (6%) either way. Those are all in Si, SiGe, SiC or SiO₂, and no other material's, passivant's or step's energy was checked."], "members": [{"member": "H that leaves", "note": "The step is Si–H–Si → Si–Si + H on a nearby anion, in a cell of charge +1.", "HSE06": 1.71, "HISS": 1.88, "r²SCAN": 1.57}, {"member": "HCl", "note": "The step is Si–Si + HCl → Si–Cl + H–Si. In HSE06 the path passes a well of at least 0.62 eV, so it is more than one step, and only one of its tops was climbed. In r²SCAN the path passes a well of at least 0.54 eV, so it is more than one step, and only one of its tops was climbed.", "HSE06": 1.73, "HISS": 1.96, "r²SCAN+rVV10": 1.59, "RPBE": 1.46}, {"member": "HF", "note": "The step is Si–Si + HF → Si–F + H–Si.", "HISS": 1.99, "r²SCAN": 1.76, "r²SCAN+rVV10": 1.75, "RPBE": 1.53}, {"member": "H₂", "note": "The step is Si–Si + H₂ → Si–H + H–Si.", "HSE06": 1.25, "HISS": 1.47, "r²SCAN": 1.17, "r²SCAN+rVV10": 1.16, "RPBE": 1.04}, {"member": "H₂O", "note": "The step is Si–Si + H₂O → Si–OH + H–Si.", "HSE06": 1.47, "HISS": 1.67, "r²SCAN": 1.46, "r²SCAN+rVV10": 1.45, "RPBE": 1.28}, {"member": "H₂S", "note": "The step is Si–Si + H₂S → Si–SH + H–Si.", "HSE06": 1.07, "HISS": 1.15, "r²SCAN": 0.95, "r²SCAN+rVV10": 0.94, "RPBE": 0.96}, {"member": "NH₃", "note": "The step is Si–Si + NH₃ → Si–NH₂ + H–Si.", "HSE06": 1.42, "HISS": 1.62, "r²SCAN": 1.41, "r²SCAN+rVV10": 1.4, "RPBE": 1.26}]}, {"quantity": "the reaction energy, in eV", "methods_and_checks": ["Plane-wave PAW DFT, with waves that fade out about a cutoff of 510 eV and end at 561, the one k-point (¼, ¼, ¼) and 0.01 eV of Gaussian smearing. A learned potential proposed each route, and r²SCAN and HSE06 each relaxed its ends and its elastic band, unless a member's note says otherwise. The other hybrids are single points on HSE06's path, and the other functionals on r²SCAN's. Each member has its own lowest route, so the partner atoms can differ, as well as what the series changes. A route has a start and an end. Each is this route's own local minimum, with the reactants or the products side by side, and their lowest form can lie well under it. Against 10 measured activation energies of H₂'s reaction with dangling bonds and of the H's loss, with zero-point terms, HSE06 was 0.35 eV off on average (16% of their size). That missed our marks, but beat predicting no change between like cases. The others' mean misses were: HISS 0.36 eV (17%), r²SCAN 0.39 eV (18%). At the Si and Ge of a channel, its barriers counted from H₂ in the gas were on average 0.33 eV too low (21%), and its energies to free an H atom 0.48 eV too high (18%). Some of the measured barriers count from H₂ dissolved in the oxide, which could move that first error by 0.1 eV (6%) either way. Those are all in Si, SiGe, SiC or SiO₂, and no other material's, passivant's or step's energy was checked."], "members": [{"member": "H that leaves", "note": "The step is Si–H–Si → Si–Si + H on a nearby anion, in a cell of charge +1.", "HSE06": 0.36, "HISS": 0.41, "r²SCAN": 0.51}, {"member": "HCl", "note": "The step is Si–Si + HCl → Si–Cl + H–Si. In HSE06 the path passes a well of at least 0.62 eV, so it is more than one step, and only one of its tops was climbed. In r²SCAN the path passes a well of at least 0.54 eV, so it is more than one step, and only one of its tops was climbed.", "HSE06": 0.08, "HISS": -0.03, "r²SCAN": 0.0, "r²SCAN+rVV10": -0.04, "RPBE": 0.47}, {"member": "HF", "note": "The step is Si–Si + HF → Si–F + H–Si.", "HSE06": -0.12, "HISS": -0.19, "r²SCAN": -0.27, "r²SCAN+rVV10": -0.26, "RPBE": -0.04}, {"member": "H₂", "note": "The step is Si–Si + H₂ → Si–H + H–Si.", "HSE06": 0.97, "HISS": 0.91, "r²SCAN": 0.98, "r²SCAN+rVV10": 1.0, "RPBE": 1.11}, {"member": "H₂O", "note": "The step is Si–Si + H₂O → Si–OH + H–Si.", "HSE06": 0.68, "HISS": 0.66, "r²SCAN": 0.57, "r²SCAN+rVV10": 0.58, "RPBE": 0.7}, {"member": "H₂S", "note": "The step is Si–Si + H₂S → Si–SH + H–Si.", "HSE06": 1.02, "HISS": 1.01, "r²SCAN": 0.9, "r²SCAN+rVV10": 0.85, "RPBE": 1.29}, {"member": "NH₃", "note": "The step is Si–Si + NH₃ → Si–NH₂ + H–Si.", "HSE06": 0.71, "HISS": 0.72, "r²SCAN": 0.67, "r²SCAN+rVV10": 0.68, "RPBE": 0.74}], "agreement": {"margin": 0.05, "all methods": {"on_each_member's_sign": {"agree": 5, "disagree": 0, "too_close_to_tell": 2}, "on_each_pair's_order": {"agree": 19, "disagree": 1, "too_close_to_tell": 1}}, "HISS against HSE06": {"on_each_member's_sign": {"agree": 6, "disagree": 0, "too_close_to_tell": 1}, "on_each_pair's_order": {"agree": 19, "disagree": 0, "too_close_to_tell": 2}, "mean_difference": -0.03, "mean_absolute_difference_as_percent_of_the_mean_size": 8.4, "mean_absolute_difference_in_changes_between_members_as_percent_of_their_mean_size": 12.4}, "r²SCAN against HSE06": {"on_each_member's_sign": {"agree": 6, "disagree": 0, "too_close_to_tell": 1}, "on_each_pair's_order": {"agree": 19, "disagree": 0, "too_close_to_tell": 2}, "mean_difference": -0.0486, "mean_absolute_difference_as_percent_of_the_mean_size": 16.8, "mean_absolute_difference_in_changes_between_members_as_percent_of_their_mean_size": 22.2}, "r²SCAN+rVV10 against HSE06": {"on_each_member's_sign": {"agree": 5, "disagree": 0, "too_close_to_tell": 1}, "on_each_pair's_order": {"agree": 13, "disagree": 0, "too_close_to_tell": 2}, "mean_difference": -0.0883, "mean_absolute_difference_as_percent_of_the_mean_size": 16.5, "mean_absolute_difference_in_changes_between_members_as_percent_of_their_mean_size": 16.1}, "RPBE against HSE06": {"on_each_member's_sign": {"agree": 5, "disagree": 0, "too_close_to_tell": 1}, "on_each_pair's_order": {"agree": 13, "disagree": 0, "too_close_to_tell": 2}, "mean_difference": 0.155, "mean_absolute_difference_as_percent_of_the_mean_size": 26.0, "mean_absolute_difference_in_changes_between_members_as_percent_of_their_mean_size": 31.3}}}, {"quantity": "the top's height over the separated reactants, with the site neutral, any molecule in the gas and any carrier at the band edge of Si, in eV", "methods_and_checks": ["Plane-wave PAW DFT, with waves that fade out about a cutoff of 510 eV and end at 561, the one k-point (¼, ¼, ¼) and 0.01 eV of Gaussian smearing. A learned potential proposed each route, and r²SCAN and HSE06 each relaxed its ends and its elastic band, unless a member's note says otherwise. The other hybrids are single points on HSE06's path, and the other functionals on r²SCAN's. Each member has its own lowest route, so the partner atoms can differ, as well as what the series changes. A route has a start and an end. Each is this route's own local minimum, with the reactants or the products side by side, and their lowest form can lie well under it. Against 10 measured activation energies of H₂'s reaction with dangling bonds and of the H's loss, with zero-point terms, HSE06 was 0.35 eV off on average (16% of their size). That missed our marks, but beat predicting no change between like cases. The others' mean misses were: HISS 0.36 eV (17%), r²SCAN 0.39 eV (18%). At the Si and Ge of a channel, its barriers counted from H₂ in the gas were on average 0.33 eV too low (21%), and its energies to free an H atom 0.48 eV too high (18%). Some of the measured barriers count from H₂ dissolved in the oxide, which could move that first error by 0.1 eV (6%) either way. Those are all in Si, SiGe, SiC or SiO₂, and no other material's, passivant's or step's energy was checked."], "members": [{"member": "HCl", "note": "The step is Si–Si + HCl → Si–Cl + H–Si. In HSE06 the path passes a well of at least 0.62 eV, so it is more than one step, and only one of its tops was climbed. In r²SCAN the path passes a well of at least 0.54 eV, so it is more than one step, and only one of its tops was climbed."}, {"member": "HF", "note": "The step is Si–Si + HF → Si–F + H–Si.", "HSE06": 1.47, "HISS": 1.54, "r²SCAN": 1.09, "r²SCAN+rVV10": 0.93}, {"member": "H₂", "note": "The step is Si–Si + H₂ → Si–H + H–Si.", "HSE06": 2.33, "HISS": 2.46, "r²SCAN": 2.19, "r²SCAN+rVV10": 2.09, "RPBE": 2.46}, {"member": "H₂O", "note": "The step is Si–Si + H₂O → Si–OH + H–Si.", "HSE06": 1.99, "HISS": 2.1, "r²SCAN": 1.64, "r²SCAN+rVV10": 1.43, "RPBE": 2.23}, {"member": "H₂S", "note": "The step is Si–Si + H₂S → Si–SH + H–Si.", "HSE06": 2.24, "HISS": 2.27, "r²SCAN+rVV10": 1.44, "RPBE": 2.74}, {"member": "NH₃", "note": "The step is Si–Si + NH₃ → Si–NH₂ + H–Si.", "HSE06": 2.36, "HISS": 2.47, "r²SCAN": 2.04, "r²SCAN+rVV10": 1.77, "RPBE": 2.71}]}]}